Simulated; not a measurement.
{"step": "HCl* + O* → OH* + Cl*", "face": "Rh(100)", "about": "Part of a network of reactions for the thermal atomic layer deposition of Rh on itself. The slab was cut from the crystal at rev-vdW-DF2's lattice (a = 3.811 Å), and is 7.6 Å thick, with its lowest 60% of atoms held. In rev-vdW-DF2 its surface energy is 14% above that of the lowest face that was tried, (111). In rev-vdW-DF2's tests of this slab with Cl, CO and an adatom, a finer k-mesh than the energies' moved an energy of adsorption by up to 0.01 eV (0.6%), a wider cell (where the site was the same) by 0.007 eV (0.4%), and more held layers by 0.02 eV (1.1%), where the percentages are of those energies' mean size.", "method": "Plane-wave PAW DFT in our DFT code. rev-vdW-DF2 made the structures and vibrations, from starts that learned potentials proposed, and r²SCAN+rVV10, optB88-vdW and RPBE are single points on those structures. optB88-vdW is close kin to rev-vdW-DF2, so their agreement shows little, and RPBE has no dispersion, so it binds large fragments too weakly. A star marks what is adsorbed. Each fragment is alone in its cell on a clean face, where a film that grows is crowded and rough. Energies are electronic, with no zero-point energy unless they say so. The slab is Rh80, with its lowest 48 atoms held, in a cell of 1.16 nm² by 25 Å, with a dipole correction. Its k-mesh is 2×2 shifted for structures and 3×3 for energies, which are extrapolated from a Gaussian smearing of 0.2 eV. Each energy had a search for lower electronic states. rev-vdW-DF2's also tested for a magnet, and the other methods have spin only where it found one. Wavenumbers are with the slab held still, so by the reduced mass the stretch of a bond to one of its atoms is too low, by up to about half where that atom is much the lighter. Reactants and products are each at their lowest found, and apart, from runs that aren't among those timed here. Atoms count as bonded within 1.22 times the sum of their covalent radii plus 0.1 Å, and hollows of different stacking aren't told apart.", "search": "The learned potential PET-MAD began 18 scans and 40 guesses with the bonds half made, and refined the lowest, which it also tried at 24 other places. Another learned potential climbed from 32 copies of the lowest tops. DFT tried 1 of the lowest paths, and a lower one may exist. Moves between sites and conformers are taken to be faster than the step. One calculator jumped between all these structures, which is the likely cause of any warning on its trajectory's energy.", "known_errors": ["Against 15 barriers of small molecules on Ru, Rh, Ir and NiAl, derived from measurements (three are those of functionals that match molecular beams, one of them RPBE), the mean absolute error was 0.41 eV (46% of the mean size) in rev-vdW-DF2, 0.50 (55%) in r²SCAN+rVV10, 0.35 (39%) in optB88-vdW and 0.16 (18%) in RPBE. On average rev-vdW-DF2 put the 7 from the gas 0.56 eV (77%) too low, the 5 splittings on the surface 0.29 eV (31%) too low and the 3 recombinations 0.28 eV (22%) too high. In rev-vdW-DF2, 29 differences between them of over 0.2 eV (0.87 on average) were 58% off, and 86% had the right sign. So rev-vdW-DF2 missed our pass mark (0.2 eV and 25%, with differences under 50% off and 85% right in sign). RPBE met it. Trends between faces are barely tested. No measured case had a halogen, a precursor or a large ligand, or was on Mo or a silicide.", "A random 162 steps were searched again on PET-MAD alone, about three times as hard and from another seed. In rev-vdW-DF2 its top was over 0.1 eV lower (about 14% of a typical barrier) in 24, and that much higher in 11. Only 10 of the lower ones were converged saddles that lead to the products, and those were at most 0.5 eV lower.", "As a test of the program alone, VASP made r²SCAN+rVV10 single points on the same structures for 1099 steps of smaller fragments without spin. Its barriers differed from our DFT code's by a mean 0.004 eV (0.6% of their mean size), and by at most 0.03."], "outcome": "On the lowest proposed path DFT found no saddle, and its start relaxed straight to the products. The top is no stationary point: DFT relaxed it with its reacting coordinates held where PET-MAD's path was highest, and with springs on any other bond within the adsorbate that was about to part.", "rates": {"about": "By transition-state theory, at kT/h over the highest in free energy of the top and the two sides, with no tunnelling, diffusion or count of equivalent paths. Where two fragments meet, a constant is per site, and is to be multiplied by both coverages. The adsorbate's atoms vibrate harmonically on a rigid slab, with imaginary modes and those under 50 cm⁻¹ raised to that, which understates the entropy of what is loosely bound.", "°C": [200, 300, 400], "backward": {"rev-vdW-DF2_zero_point_change_to_the_top_eV": -0.13, "rev-vdW-DF2_prefactor_over_the_top_at_300_°C_per_s": "2.4e+13", "log10_rate_constant_per_s": {"rev-vdW-DF2": [-3.9, -0.9, 1.3], "r²SCAN+rVV10": [-6.0, -2.6, -0.2], "optB88-vdW": [-3.4, -0.5, 1.6], "RPBE": [-2.2, 0.6, 2.5], "range": [3.8, 3.2, 2.7], "range_without_RPBE": [2.6, 2.1, 1.8]}}}, "in_rev-vdW-DF2": {"apart": {"O*": "O to 4 Rh", "Cl*": "Cl to 4 Rh", "OH*": "O to 2 Rh"}, "along_the_path": {"top": {"eV_against_the_top_on_the_structures_mesh": 0.0, "parting_Cl1–H2_Å": 1.34, "forming_H2–O3_Å": 1.6, "bonded": "Cl to 1 Rh; O to 4 Rh"}, "after": {"eV_against_the_top_on_the_structures_mesh": -1.58, "parting_Cl1–H2_Å": 4.12, "forming_H2–O3_Å": 0.98, "bonded": "Cl to 4 Rh; O to 4 Rh"}}, "at_the_top": {"bonds_to_the_slab_Å": {"Cl1–Rh(s)": [2.76], "O3–Rh(s)": [2.12, 2.18, 2.19, 2.23]}, "own_bonds_Å": {"Cl1–H2": 1.34}, "bader_charge_e": -0.85, "bader_charges_e": {"Cl1": -0.37, "H2": 0.4, "O3": -0.88}, "work_function_eV": {"clean": 5.37, "with_it": 5.42}, "d_band_centre_of_the_bonded_atoms_when_clean_eV": -1.69, "largest_move_of_a_slab_atom_Å": 0.07, "wavenumbers_cm-1": "6 29 59 145 213 334 546 594 2059", "structure_Å": "Cl1 0.00 0.00 2.81; H2 -0.85 0.93 2.35; O3 -1.50 1.68 1.09; Rh(s) -0.08 0.28 0.07; Rh(s) -2.79 0.29 0.03; Rh(s) -2.79 2.98 0.04; Rh(s) -0.10 2.99 0.03"}}, "notes": ["HCl* has no energy, as it relaxed to Cl* + H*."], "run_times": ["a search for a fragment's poses with the learned potential PET-MAD (82 atoms): 167 s on 16 vCPUs (Intel Xeon).", "a search for a step's saddles with the learned potential PET-MAD (83 atoms): 1,745 s on 16 vCPUs (Intel Xeon).", "rev-vdW-DF2 search for a saddle and its ends in our DFT code, with the learned potential PET-MAD choosing the steps, 2 runs (83 atoms): 851 to 1,528 s each on 16 vCPUs (AMD EPYC, Intel Xeon).", "rev-vdW-DF2 relaxation of a slab in our DFT code (80 atoms): 67 s on 16 vCPUs (Intel Xeon).", "rev-vdW-DF2 single point on a slab in our DFT code, with a search for lower electronic states, 3 runs (80 to 83 atoms): 36 to 852 s each on 16 vCPUs (AMD EPYC, Intel Xeon).", "r²SCAN+rVV10 single point on a slab in our DFT code, with a search for lower electronic states, 2 runs (80 to 83 atoms): 157 to 359 s each on 16 vCPUs (AMD EPYC, Intel Xeon).", "optB88-vdW single point on a slab in our DFT code, with a search for lower electronic states, 2 runs (80 to 83 atoms): 125 to 129 s each on 16 vCPUs (Intel Xeon).", "RPBE single point on a slab in our DFT code, with a search for lower electronic states, 2 runs (80 to 83 atoms): 114 to 153 s each on 16 vCPUs (Intel Xeon).", "searches for saddles and their ends with a learned potential, and not DFT (83 atoms): 30 s on one shared H100.", "rev-vdW-DF2 force constants of an adsorbate by finite differences in our DFT code (83 atoms): 346 s on 16 vCPUs (Intel Xeon)."]}